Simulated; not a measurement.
{"formula": "CuN3", "space_group": "I4_1/amd", "property": "the electronic permittivity and Born charges in a chosen functional, on the same structure", "method": {"name": "the electrons' response, starting from the crystal as relaxed in r²SCAN", "program": "our DFT code", "settings": {"functional": "pbesol"}, "run_in": "PBEsol", "as_run": ["Our DFT code calculated the response to a field by perturbation theory in PBEsol, on the structure from r²SCAN."], "by_quantity": ["birefringence: PBEsol, on the structure from r²SCAN, of the electrons alone, at long wavelengths; in size", "electronic permittivity: PBEsol, on the structure from r²SCAN", "refractive index: PBEsol, on the structure from r²SCAN, of the electrons alone, at long wavelengths"], "in_general": "Perturbation theory in the chosen functional, with no U, gives the electrons' response to a uniform field, with local fields and exchange and correlation. The structure and magnetic order stay the ground state's, so a difference between functionals is the electrons' alone. Against about 20 crystals' measurements, the mean permittivity in PBEsol was typically 10% high, in r²SCAN 4% high and in HSE06 2% off, more at narrow gaps. Our DFT code, or in a repeat VASP, gives the permittivity and the Born charges, and our own scripts impose the crystal's symmetry and the charges' sum rule, and take square roots for the indices."}, "notes": ["Our DFT code calculated the response to a field by perturbation theory in PBEsol, on the structure from r²SCAN."], "values": {"electronic_permittivity_in_PBEsol": 5.99, "refractive_index_in_PBEsol": 2.447, "birefringence_in_PBEsol": 1.008}, "structure": {"origin_choice": 2, "cell": {"a": 8.355, "c": 5.779}, "sites": [["Cu", "8c", 0, 0, 0], ["N", "8d", 0, 0, 0.5], ["N", "16h", 0, 0.0562, 0.6864]], "relaxed_in": "r²SCAN", "starting_structure": "a measured one from the Crystallography Open Database"}, "notes_on_the_results": {"notes": ["Electronic permittivity ε∞, with the ions held: 4.26 in the plane of a and b and 9.44 along c, with a mean of 5.99. Well below the gap and above the vibrations, the mean gives a refractive index of 2.447, and the birefringence is 1.008, with the higher index for a field along c.", "Born charges in e, as means over directions: Cu +0.98 (principal values −0.02, +1.24 and +1.72), N1 +1.66 (principal values −0.41, −0.23 and +5.61), N2 −1.32 (principal values −3.35, −0.49 and −0.11)."]}, "run_times": {"this_calculation": ["Our DFT code, PBEsol single point (16 atoms, 108 k-points): 5 s on 4 vCPUs (AMD EPYC).", "Our DFT code, PBEsol DFPT permittivity and Born charges with their ground state (16 atoms, 108 k-points, 576-point k-mesh for the field's response in a reduced basis): 45 s on 16 vCPUs (AMD EPYC).", "Together these used 12 vCPU-minutes."]}}